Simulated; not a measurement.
{"formula": "C3H8ClNO2", "space_group": "P2_12_12_1", "property": "spin–orbit splittings at the band edges", "method": {"name": "r²SCAN with spin–orbit coupling", "program": "dft", "known_error": "In our tests on 11 semiconductors with no atom heavier than tellurium, r²SCAN's split-off energies were typically 5% under the measured ones (in Carrier and Wei, arXiv:cond-mat/0403409), while its gaps are usually too narrow, and its spin splittings have had only one test against measurement (Sakano et al., arXiv:1205.3005)."}, "notes": ["The bands, and so the gap, were made self-consistent with spin–orbit coupling, with no atom moved.", "Coordinates of k are in the reciprocal axes of the conventional cell.", "The remaining notes are on the crystal's structure and ground state.", "In a crystal of molecules, the gap in r²SCAN+rVV10 was typically 35 to 45% narrower than by G₀W₀ in our tests."], "caution": "The crystal's structure or ground state is in some doubt; see the notes after the results.", "values": {"r²SCAN_gap_without_the_coupling_eV": 5.3, "r²SCAN_gap_with_the_coupling_eV": 5.29, "valence_top_at": "near k = (0.08, 0, 0)", "conduction_bottom_at": "near k = (0.38, 0, 0)", "valence_spin_splitting_meV": 9, "valence_spin_splitting_coefficient_α_eV_Å": "under 0.05", "conduction_spin_splitting_meV": 0}, "structure": {"cell": {"a": 5.069, "b": 7.115, "c": 17.07}, "sites": [["C", "4a", 0.1461, 0.1334, 0.3771], ["C", "4a", 0.1485, 0.7174, 0.8931], ["C", "4a", 0.1746, 0.048, 0.2958], ["H", "4a", 0.0183, 0.9452, 0.2864], ["H", "4a", 0.0482, 0.6977, 0.1156], ["H", "4a", 0.0196, 0.8898, 0.4319], ["H", "4a", 0.0478, 0.4693, 0.8634], ["H", "4a", 0.1591, 0.1561, 0.2509], ["H", "4a", 0.1599, 0.0435, 0.4932], ["H", "4a", 0.1507, 0.0861, 0.9326], ["H", "4a", 0.1343, 0.0216, 0.7899], ["O", "4a", 0.0247, 0.2373, 0.5578], ["O", "4a", 0.179, 0.569, 0.8484], ["N", "4a", 0.1719, 0.986, 0.438], ["Cl", "4a", 0.1747, 0.759, 0.5996]], "relaxed_in": "r²SCAN+rVV10", "starting_structure": "a measured one from the Crystallography Open Database"}, "ground_state": {"method": "r²SCAN+rVV10", "program": "dft", "energy_above_hull_meV_per_atom": 120, "magnetic_order": "none"}, "notes_on_the_results": {"notes": ["Without the coupling, neither edge is a threefold level that lies clear of the other bands, so no split-off energy is given.", "Spins at the valence edge: the band's two branches lie 9.0 meV apart. The edge lies 0.103 Å⁻¹ from Γ, where time reversal makes them meet, and 2.1 meV higher than the band there. Near Γ they have no splitting that is linear in k, or one with a coefficient under 0.05 eV Å. The fit gives about 0.044, which is too small to be resolved here.", "Spins at the conduction edge: the band's two branches lie within 1 meV of each other. The edge lies 0.155 Å⁻¹ from the zone-boundary point k = (0.5, 0, 0), where time reversal makes them meet, and 26 meV lower than the band there. That is more than the splitting, so the edge has been moved by something else, and no linear coefficient describes it.", "The remaining notes are on the crystal's structure and ground state.", "Its volume ends 6% smaller than in the measured structure from which it began. The calculation leaves out thermal and zero-point expansion.", "Learned potentials relaxed some other structures of this formula and put them higher, and DFT didn't calculate them, so one may still be lower."]}, "run_times": {"this_property": ["r²SCAN single point, 2 runs (60 atoms): 11 s (16 k-points) and 1.8 min (72 k-points) on 4 vCPUs.", "r²SCAN single point with band energies (60 atoms, 16 k-points, bands at 40 k-points): 71 s on 4 vCPUs (Intel Xeon 6975P-C).", "r²SCAN single point with band energies (60 atoms, 16 k-points, bands at 30 k-points): 21 s on 16 vCPUs (AMD EPYC).", "r²SCAN+SOC single point with band energies (60 atoms, 16 k-points, with a search for the band edges over many further k-points): 3.4 min on 16 vCPUs (Intel Xeon).", "Together these used 72 vCPU-minutes."]}}